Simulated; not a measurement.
{"formula": "Bi2Sn2O7", "space_group": "Fd-3m", "property": "elastic stiffness", "method": {"name": "r²SCAN, from the stresses under strains of about 1% with the atoms relaxed, at 0 K", "program": "dft", "known_error": "In our tests of r²SCAN on semiconductors and insulators without moments, the bulk modulus was typically 6% from the measured one (167 crystals), and the shear modulus 4%, mostly too high (57)."}, "notes": ["The constants are the independent ones, in Voigt's notation.", "The first three moduli are a polycrystal's, as Hill's means of Reuss's and Voigt's bounds, and they give the sound speeds and the Debye temperature. The hydrostatic bulk modulus is a single crystal's, in the limit of zero pressure. The minimum conductivity is Cahill's estimate of what vibrations alone would carry in the same solid fully disordered, at high temperature, and isn't the crystal's.", "An elastically stable crystal can still have unstable vibrations.", "The values leave out spin–orbit coupling.", "The remaining notes are on the crystal's structure and ground state.", "A real form can lie above another if it is made at high pressure or temperature. DFT can also misrank two forms, as r²SCAN puts rutile above anatase, and hcp Co above bcc.", "With spin–orbit coupling a gap in r²SCAN is usually too narrow, so it needn't be nearer the real one than the gap without."], "caution": "The crystal's structure or ground state is in some doubt; see the notes after the results.", "values": {"bulk_modulus_GPa": 176, "shear_modulus_GPa": 79.8, "young_modulus_GPa": 208, "poisson_ratio": 0.3, "elastically_stable": true, "elastic_constants_GPa": {"C11": 286, "C12": 120, "C44": 77.7}, "density_g_per_cm3": 8.5, "hydrostatic_bulk_modulus_GPa": 176, "bulk_modulus_bounds_GPa": [176, 176], "shear_modulus_bounds_GPa": [79.7, 79.8], "universal_anisotropy_index": 0.01, "bulk_over_shear_modulus": 2.2, "young_moduli_along_x_y_z_GPa": [215, 215, 215], "linear_compressibilities_along_x_y_z_per_TPa": [1.9, 1.9, 1.9], "longitudinal_sound_speed_km_per_s": 5.76, "transverse_sound_speed_km_per_s": 3.06, "mean_sound_speed_km_per_s": 3.42, "debye_temperature_K": 427, "minimum_lattice_thermal_conductivity_W_per_m_K": 1.2}, "structure": {"origin_choice": 2, "cell": {"a": 10.625}, "sites": [["Bi", "16c", 0, 0, 0], ["Sn", "16d", 0.5, 0.5, 0.5], ["O", "8a", 0.125, 0.125, 0.125], ["O", "48f", 0.4191, 0.125, 0.125]], "relaxed_in": "r²SCAN", "starting_structure": "a calculated one from the Materials Project"}, "ground_state": {"method": "r²SCAN", "program": "dft", "energy_above_hull_meV_per_atom": 22, "magnetic_order": "none"}, "notes_on_the_results": {"notes": ["The remaining notes are on the crystal's structure and ground state.", "The crystal lies 22 meV per atom above another structure of this formula, one from OQMD in space group Cc.", "Without spin–orbit coupling, a wide gap in r²SCAN of an oxide of Bi is typically within about 10% of the measured edge of absorption."]}, "run_times": {"this_property": ["r²SCAN relaxation in a fixed cell for the elastic constants, 2 runs (22 atoms, 4×4×4 k-mesh, 5 steps): 19 s each on 16 vCPUs (AMD EPYC).", "r²SCAN relaxation in a fixed cell for the elastic constants (22 atoms, 4×4×4 k-mesh, 1 step): 7 s on 4 vCPUs (AMD EPYC).", "Together these used 11 vCPU-minutes."]}}